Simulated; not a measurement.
{"formula": "YZnGe", "space_group": "P6_3/mmc", "property": "electric field gradients and quadrupole couplings", "method": {"name": "r²SCAN", "program": "dft", "known_error": "In our tests on 74 crystals, 83 quadrupole couplings of various elements lay typically 10% from the measured ones, and within 25% four times in five, though small ones can be far off."}, "notes": ["The gradients are for atoms at rest. Vzz is the tensor's principal value of largest size. A coupling is the size of eQVzz/h, for the isotope's tabulated quadrupole moment Q (Stone, IAEA, INDC(NDS)-0833, 2021). A site's number counts its element's sites in the structure's order."], "caution": "Some of these results are doubtful; see the notes after them.", "structure": {"cell": {"a": 4.189, "c": 15.889}, "sites": [["Y", "2a", 0, 0, 0], ["Y", "2b", 0, 0, 0.25], ["Zn", "4f", "1/3", "2/3", 0.1464], ["Ge", "4f", "1/3", "2/3", 0.6146]], "relaxed_in": "r²SCAN", "starting_structure": "a calculated one from the Materials Project"}, "values": {"sites": {"Y1": {"Vzz_1e21_V_per_m2": 0.08, "asymmetry": 0.0}, "Y2": {"Vzz_1e21_V_per_m2": 2.58, "asymmetry": 0.0}, "Zn": {"Vzz_1e21_V_per_m2": 2.36, "asymmetry": 0.0, "Vzz_axis": "along c", "isotope": "67Zn", "quadrupole_coupling_size_MHz": 6.97, "highest_NQR_line_MHz": 2.09}, "Ge": {"Vzz_1e21_V_per_m2": -2.66, "asymmetry": 0.0, "isotope": "73Ge", "quadrupole_coupling_size_MHz": 12.6, "highest_NQR_line_MHz": 2.1}}}, "ground_state": {"method": "r²SCAN", "program": "dft", "energy_above_hull_meV_per_atom": 0, "magnetic_order": "none"}, "notes_on_the_results": {"notes": ["At Y1, Y2 and Ge, a coarser mesh of k-points may change the gradient by up to a quarter, or by 0.04 × 10²¹ V/m² where it is small.", "The remaining notes are on the crystal's structure and ground state.", "Learned potentials relaxed some other structures of this formula and put them higher, and DFT didn't calculate them, so one may still be lower."]}, "run_times": {"this_property": ["r²SCAN single point with electric field gradients (12 atoms, 900 k-points): 9 s on 16 vCPUs (AMD EPYC).", "r²SCAN single point with electric field gradients (12 atoms, 576 k-points): 20 s on 4 vCPUs (AMD EPYC).", "Together these used 3.7 vCPU-minutes."]}}